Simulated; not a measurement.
{"formula": "BaZrGe2O7", "space_group": "C2", "property": "electric field gradients and quadrupole couplings", "method": {"name": "r²SCAN", "program": "dft", "known_error": "In our tests on 74 crystals, 83 quadrupole couplings of various elements lay typically 10% from the measured ones, and within 25% four times in five, though small ones can be far off."}, "notes": ["The gradients are for atoms at rest. Vzz is the tensor's principal value of largest size. A coupling is the size of eQVzz/h, for the isotope's tabulated quadrupole moment Q (Stone, IAEA, INDC(NDS)-0833, 2021). A site's number counts its element's sites in the structure's order.", "The remaining notes are on the crystal's structure and ground state.", "The gap in r²SCAN is typically 20 to 30% too narrow, by our tests."], "caution": "Some of these results are doubtful; see the notes after them.", "structure": {"cell": {"a": 7.39, "b": 8.972, "c": 4.878, "beta": 98.95}, "sites": [["Ba", "2a", 0, 0, 0], ["Zr", "2a", 0, 0.587, 0], ["Ge", "4c", 0.2139, 0.2656, 0.433], ["O", "2b", 0, 0.1872, 0.5], ["O", "4c", 0.1349, 0.7664, 0.2594], ["O", "4c", 0.1669, 0.4296, 0.2391], ["O", "4c", 0.2057, 0.628, 0.7733]], "relaxed_in": "r²SCAN", "starting_structure": "a calculated one from the Alexandria database"}, "values": {"sites": {"Ba": {"Vzz_1e21_V_per_m2": -18.0, "asymmetry": 0.94, "isotope": "137Ba", "quadrupole_coupling_size_MHz": 103, "highest_NQR_line_MHz": 58.4}, "Zr": {"Vzz_1e21_V_per_m2": -7.38, "asymmetry": 0.12, "isotope": "91Zr", "quadrupole_coupling_size_MHz": 31.4, "highest_NQR_line_MHz": 9.39}, "Ge": {"Vzz_1e21_V_per_m2": -7.15, "asymmetry": 0.91, "isotope": "73Ge", "quadrupole_coupling_size_MHz": 33.9, "highest_NQR_line_MHz": 5.25}, "O1": {"Vzz_1e21_V_per_m2": 10.9, "asymmetry": 0.49, "Vzz_axis": "at 23° to its shortest bond (to Ge)", "isotope": "17O", "quadrupole_coupling_size_MHz": 6.73, "highest_NQR_line_MHz": 1.93}, "O2": {"Vzz_1e21_V_per_m2": 10.7, "asymmetry": 0.28, "Vzz_axis": "towards a neighbouring Ge", "isotope": "17O", "quadrupole_coupling_size_MHz": 6.6, "highest_NQR_line_MHz": 1.95}, "O3": {"Vzz_1e21_V_per_m2": 10.0, "asymmetry": 0.18, "Vzz_axis": "towards a neighbouring Ge", "isotope": "17O", "quadrupole_coupling_size_MHz": 6.21, "highest_NQR_line_MHz": 1.85}, "O4": {"Vzz_1e21_V_per_m2": 9.03, "asymmetry": 0.16, "Vzz_axis": "towards a neighbouring Ge", "isotope": "17O", "quadrupole_coupling_size_MHz": 5.59, "highest_NQR_line_MHz": 1.67}}}, "ground_state": {"method": "r²SCAN", "program": "dft", "energy_above_hull_meV_per_atom": 49, "magnetic_order": "none"}, "notes_on_the_results": {"notes": ["By Löwdin's projections, O1's p orbital along the axis of Vzz holds 1.51 electrons, and the two across it 1.78 each on average; O2's p orbital along the axis of Vzz holds 1.52 electrons, and the two across it 1.77 each on average; O3's p orbital along the axis of Vzz holds 1.52 electrons, and the two across it 1.77 each on average. These counts move charge from anions to cations, so they compare only between sites with like neighbours, and to about 0.03 electron. In our tests such counts followed large changes of a gradient, but not always those of about 10%.", "Where the asymmetry is near 1, Vzz's sign and axis say little."]}, "run_times": {"this_property": ["r²SCAN single point with electric field gradients (11 atoms, 250 k-points): 25 s on 4 vCPUs (AMD EPYC).", "r²SCAN single point (11 atoms, 250 k-points): 40 s on 4 vCPUs (AMD EPYC).", "Together these used 4.3 vCPU-minutes."]}}